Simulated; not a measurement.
{"formula": "CsCaAlF6", "space_group": "Imma", "property": "lattice thermal conductivity", "of": {"temperature_K": 300}, "method": {"name": "harmonic phonons by finite displacements in r²SCAN", "program": "Our DFT code for the forces and phonopy 4.13 for the interpolation, with our own scripts for the force constants and sums", "known_error": "In our tests of r²SCAN, 11 of 136 crystals with a measured structure had an imaginary mode, and in 7 crystals whose lowest mode was at 20i to 73i cm⁻¹, VASP's lay within 9 cm⁻¹ of it."}, "notes": ["Wavevectors q are in the reciprocal axes of the conventional cell.", "The remaining notes are on the crystal's structure and ground state.", "The gap of a halide in r²SCAN is typically 25 to 35% too narrow, by our tests."], "caution": "Some of these results are doubtful; see the notes after them.", "structure": {"cell": {"a": 7.275, "b": 7.8, "c": 10.24}, "sites": [["Cs", "4e", 0, 0.25, 0.604], ["Ca", "4a", 0, 0, 0], ["Al", "4c", 0.25, 0.25, 0.25], ["F", "4e", 0, 0.25, 0.2588], ["F", "4e", 0, 0.25, 0.8983], ["F", "16j", 0.2405, 0.0875, 0.1258]], "relaxed_in": "r²SCAN", "starting_structure": "a calculated one from the Alexandria database"}, "values": {"conductivity_W_per_m_K": null}, "ground_state": {"method": "r²SCAN", "program": "our DFT code", "energy_above_hull_meV_per_atom": 0, "magnetic_order": "none"}, "notes_on_the_results": {"notes": ["No conductivity was calculated, since the Boltzmann equation needs every phonon to be real.", "There are imaginary modes at 2 of the 5 wavevectors that were calculated. The lowest calculated mode is 52i cm⁻¹ at the zone-boundary point q = (0, 0, 1). It has 81% of its kinetic energy on F and 18% on Ca. F moves furthest. So the crystal would distort at 0 K, unless zero-point motion prevents it. Heat can make such a structure stable, which harmonic phonons can't show."]}, "run_times": {"this_property": ["Our DFT code, r²SCAN single point (18 atoms, 4×4×4 k-mesh): 20 s on 4 vCPUs (Intel Xeon).", "Our DFT code, r²SCAN single point, 76 runs: from 8 s (18 atoms, 4×4×4 k-mesh) to 44 s (36 atoms, 32 k-points) on 16 vCPUs, summing to 28 min.", "Our DFT code, r²SCAN DFPT permittivity and Born charges with their ground state (18 atoms, 45 k-points, further k-points of its own for the field's response): 17 s on 16 vCPUs (Intel Xeon).", "phonopy, phonon spectrum and thermal properties from given force constants (18 atoms): 16 s on 4 vCPUs (Intel Xeon).", "phonopy, phonon density of states from given force constants (18 atoms): 6 s on 4 vCPUs (Intel Xeon).", "Together these used 7.7 vCPU-hours."]}}